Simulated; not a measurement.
{"property": "formation energy and charge levels of a defect in a 2D semiconductor or insulator", "host": "monolayer arsenene (buckled honeycomb)", "formula": "As", "defect": "an adatom of K", "symbol": "K_ad", "series": ["Adatoms on monolayer arsenene, with what is put in changing", "Monolayers with K as an adatom, with the host changing"], "method": "Plane-wave PAW DFT in our DFT code, on a free-standing monolayer that repeats only in its plane, with no symmetry and no vibrations. r²SCAN+rVV10 made 73 rough relaxations in a cell of 32 sites at one k-point, from different sites, remade bonds, random moves and net spins, and from the lowest neutral shapes among 120 relaxations in a learned potential. The search had no starts from the learned potential PET-MAD. In 3,051 other cases its starts gave a neutral form over 0.1 eV (4% of a typical gap) below the other first starts' in 1.0%, and such a form of another defect in 2.4%. That test covered only neutral states. r²SCAN+rVV10 relaxed the lowest few at each charge in the main cell of 72 sites at Γ, and HSE06, which has no dispersion here, relaxed the lowest few of those, and each charge's shape at the next. r²SCAN+rVV10 also tried HSE06's lowest. rev-vdW-DF2 relaxed only r²SCAN+rVV10's lowest, or failing that HSE06's. Each of these three functionals has its own lattice, which is held. Forces were brought under 0.025 eV/Å. The charges from −2 to +2 were tried. The screened hybrid is a single point on HSE06's structure. It is r²SCAN with a share of exact exchange that follows the sheet's calculated screening, from 8% at short range to 100% at long range. Spin–orbit coupling is only in the values that name it, which are single points with any moment along the normal. Each listed charge's lowest state in the main cell was tested by our DFT code's search for lower electronic states. A charged cell is corrected to a lone defect by our own form of the dielectric-slab correction (after Komsa and others, Phys. Rev. X 4, 031044), with r²SCAN+rVV10's static polarisabilities and the far atoms' potentials.", "lab_check_and_known_error": "This kind missed its lab check for levels, sites and ionisation energies, and passed it for the type of doping. The levels were measured by tunnelling in Mo and W dichalcogenides on substrates, while these sheets are free, and are themselves uncertain by 0.1 to 0.35 eV. With spin–orbit shifts added, HSE06's one-electron levels missed 21 measured depths by 0.30 eV on average (14% of the gap, against a mark of 10%), mostly by being shallower, and ordered 87% of clearly different pairs rightly. Its charge transition levels missed 12 by 0.29 eV (15%), the screened hybrid's by 0.27 (14%), and both ordered only 55% rightly. HSE06 had the measured type of doping in 24 of 26 cases, and the site, shape or spin in 10 of 14, some of them measured on thicker crystals, and two hosts' ionisation energies missed by 3% on average. Before doubtful measurements were set aside those were 25 of 29, 10 of 15 and, for three hosts, 6%. No formation energy was checked against a measurement. In r²SCAN+rVV10, and mostly in Mo and W dichalcogenides, a cell about twice as large moved formation energies and levels by 0.02 eV on average (under 1% of the mean energy or gap), though a shallow carrier's can move by 0.2. In that functional VASP repeated 49 formation energies to 0.02 eV on average (0.7% of their mean size), and 99 levels to under 0.01 eV (0.3% of the gap). In 59 cases from across this kind, a search with three times the starts found an HSE06 state that was over 0.1 eV lower (4% of a typical gap) at 10 of 195 charges, by up to 0.85 eV, though at none in a Mo or W dichalcogenide.", "definitions": "A defect counts as named while its guests stay near their sites and no other atom leaves its own by most of a bond. Other defects of the same atoms, such as swaps, weren't searched in full. Charge transition levels are thermodynamic, between the lowest shapes and spins found at each charge, and include the weakly screened energy of charging a sheet in vacuum. Of the band gaps, only the screened hybrid's and G₀W₀'s have that energy too, so a level just beyond another method's edge (a negative depth) can be inside a free sheet's gap. The screened hybrid's depths can be a few tenths of an eV too large, as its gap is mostly wider than G₀W₀'s and lacks spin–orbit coupling. A substrate or a dielectric would narrow the gap, and make donors and acceptors shallower. A carrier spreads over the cell if its mean weight on the outer half of the atoms is over 60% of that on all. A charge that is only such a carrier isn't counted, and a method that doesn't hold a charge has no value for its levels. A defect that is positive at mid-gap acts as a donor, and one that is negative as an acceptor, while a neutral one may still be a deep trap. There two charges are given where a level lies within 0.1 eV, and a neutral defect's spread carrier counts as given up. The screening length is 2π times the in-plane polarisability. One-electron levels are Kohn–Sham eigenvalues above that method's valence band, aligned by the far atoms with no charge correction. They're among the ten bands on either side of the last filled one, less those that spread over the cell. Without spin or spin–orbit coupling each holds two electrons. HSE06's solid reservoirs have r²SCAN+rVV10's cells, which are scaled to its own minimum unless they hold layers, chains or molecules. In a limit that is rich in one of the host's elements, the monolayer sets the other's, and no further compound is considered. A method in which the monolayer is unstable against its elements has no such limits. Heights count from the bent sheet, and nearest atoms are in Å from the defect's middle, with z along the normal. Moments are Hirshfeld's. A small v is a vacancy.", "notes": ["At the charge +2, r²SCAN+rVV10 didn't hold a further hole at the defect.", "At the charge -1, r²SCAN+rVV10 didn't hold a further electron at the defect.", "At the charge -2, r²SCAN+rVV10 didn't hold a further electron at the defect."], "host_values": {"lattice_constants_Å": {"HSE06": [3.566], "r²SCAN+rVV10": [3.562], "rev-vdW-DF2": [3.593]}, "bonds_in_HSE06_Å": {"As–As": [2.47]}, "band_gap_eV": {"HSE06": 2.27, "screened hybrid": 3.08, "r²SCAN+rVV10": 1.92, "rev-vdW-DF2": 1.56, "r²SCAN+rVV10 with spin–orbit coupling": 1.8, "G₀W₀ from r²SCAN, on HSE06's structure": 3.05}, "valence_band_from_the_vacuum_eV": {"HSE06": -5.86, "screened hybrid": -6.29, "r²SCAN+rVV10": -5.67, "rev-vdW-DF2": -5.49, "r²SCAN+rVV10 with spin–orbit coupling": -5.54}, "static_screening_length_in_r²SCAN+rVV10_Å": 25.6}, "formation_energy_when_neutral_eV": {"caution": "Some of these results are doubtful; see the notes after them.", "from bcc K": {"HSE06": -0.43, "r²SCAN+rVV10": -0.66, "rev-vdW-DF2": -0.59}, "notes_on_the_results": {"caution": ["A carrier spreads over the cell, so this value depends on the cell's size. In r²SCAN+rVV10 it moves by +0.24 eV from Γ to the zone's boundary."]}}, "energy_released_as_the_free_neutral_atom_joins_the_sheet_eV": {"HSE06": 1.27, "r²SCAN+rVV10": 1.58, "rev-vdW-DF2": 1.42}, "charge_with_the_Fermi_level_at_mid_gap": {"HSE06": "+1", "screened hybrid": "+1", "r²SCAN+rVV10": "+1", "rev-vdW-DF2": "+1"}, "charges_stable_within_the_gap": {"HSE06": [1, 0], "screened hybrid": [1, 0]}, "charge_transition_levels": [{"transition": "(+1/0)", "caution": "Some of these results are doubtful; see the notes after them.", "from_the_vacuum_eV": {"HSE06": -4.22, "screened hybrid": -4.23, "r²SCAN+rVV10": -4.31, "rev-vdW-DF2": -4.47, "r²SCAN+rVV10 with spin–orbit coupling": -4.31}, "above_the_valence_band_eV": {"HSE06": 1.64, "screened hybrid": 2.06, "r²SCAN+rVV10": 1.36, "rev-vdW-DF2": 1.02, "r²SCAN+rVV10 with spin–orbit coupling": 1.24}, "below_the_conduction_band_eV": {"HSE06": 0.63, "screened hybrid": 1.02, "r²SCAN+rVV10": 0.56, "rev-vdW-DF2": 0.54, "r²SCAN+rVV10 with spin–orbit coupling": 0.56}, "notes_on_the_results": {"caution": ["A carrier spreads over the cell, so this is a shallow, band-like level whose depth is mostly set by the cell's size, above all in the screened hybrid. In r²SCAN+rVV10 it moves by +0.23 eV from Γ to the zone's boundary."]}}], "agreement_of_the_methods": "HSE06, r²SCAN+rVV10 and rev-vdW-DF2 agree on the sign of the formation energy from the elements, and span 0.23 eV, or 35% of the largest. HSE06, screened hybrid, r²SCAN+rVV10 and rev-vdW-DF2 agree on its charge at mid-gap. From the vacuum, the 4 functionals' (+1/0) levels span 0.25 eV, or 11% of HSE06's gap.", "states": [{"charge": 1, "method": "HSE06", "net_spin_μB": 0, "structure": "One K lies 2.71 Å beyond the sheet's outer plane of atoms, in line with a site of As on the sheet's far side along the normal, with 3 As at 3.47 Å. The sheet bends by 0.3 Å across the cell.", "Bader_charges_e": ["K +0.90"], "one_electron_levels_in_the_gap_eV": {"HSE06": [], "r²SCAN+rVV10 with spin–orbit coupling": []}, "charge_correction_eV": 0.94, "nearest_atoms": ["K 0.00 0.00 3.11", "As -1.76 1.00 0.28", "As 0.00 -2.05 0.30", "As 1.76 1.00 0.28", "As 0.00 -0.02 -1.12"], "next_states_found": [{"higher_by_eV": {"HSE06": 0.03}, "net_spin_μB": 0, "structure": "One K lies 2.75 Å beyond the sheet's outer plane of atoms, in a hollow, with 3 As at 3.50 Å. The sheet bends by 0.3 Å across the cell."}]}, {"charge": 0, "method": "HSE06", "net_spin_μB": 1, "structure": "One K lies 2.60 Å beyond the sheet's outer plane of atoms, in a hollow, with 3 As at 3.40 Å. The sheet bends by 0.4 Å across the cell.", "largest_moments_μB": ["As 0.08", "As 0.08", "As 0.08"], "Bader_charges_e": ["K +0.86"], "electrons_spread_over_the_cell": 1, "one_electron_levels_in_the_gap_eV": {"HSE06": [], "r²SCAN+rVV10 with spin–orbit coupling": []}, "nearest_atoms": ["K 0.00 0.00 2.92", "As -1.72 -0.99 0.16", "As 0.02 2.01 0.18", "As 1.75 -0.99 0.18", "As 1.85 1.07 -1.14", "As -1.80 1.07 -1.16", "As 0.02 -2.09 -1.17"], "next_states_found": [{"higher_by_eV": {"HSE06": 0.01}, "net_spin_μB": 1, "structure": "One K lies 2.56 Å beyond the sheet's outer plane of atoms, with 3 As at 3.32 (×2) and 3.50 Å. The sheet bends by 0.4 Å across the cell."}]}], "lowest_neutral_shapes_of_the_search": [{"method": "r²SCAN+rVV10, roughly, in the small cell", "above_the_lowest_eV": 0.0, "net_spin_μB": 1, "structure": "One K lies 2.50 Å beyond the sheet's outer plane of atoms, in line with a site of As on the sheet's far side along the normal, with 3 As at 3.31 (×2) and 3.33 Å. The sheet bends by 0.2 Å across the cell."}, {"method": "r²SCAN+rVV10, roughly, in the small cell", "above_the_lowest_eV": 0.04, "net_spin_μB": 1, "structure": "One K lies 2.55 Å beyond the sheet's outer plane of atoms, in a hollow, with 3 As at 3.35 Å. The sheet bends by 0.2 Å across the cell."}], "run_times": ["r²SCAN+rVV10 single point in our DFT code (32 atoms): 14 s on 4 vCPUs (AMD EPYC).", "r²SCAN+rVV10 rough relaxations of the search, up to eight in turn, in our DFT code, 16 runs (33 atoms): 34 to 4,493 s each on 4 vCPUs (AMD EPYC 9755).", "relaxations with a learned potential, and not DFT (33 atoms): 2 s on one shared H100.", "r²SCAN+rVV10 single point in our DFT code, 4 runs (72 to 73 atoms): 25 to 113 s each on 16 vCPUs (AMD EPYC, AMD EPYC 9755, Intel Xeon).", "r²SCAN+rVV10 relaxation in our DFT code, 13 runs (73 atoms): 103 to 1,456 s each on 16 vCPUs (AMD EPYC 9755, Intel Xeon 6975P-C).", "HSE06 single point in our DFT code (72 atoms): 18 s on one H200.", "HSE06 relaxation in our DFT code, 6 runs (73 atoms): 15 to 24 s each on one H100.", "HSE06 search for a lower electronic state in our DFT code, 4 runs (73 atoms): 25 to 28 s each on one H100.", "r²SCAN+rVV10 search for a lower electronic state in our DFT code, 4 runs (73 atoms): 161 to 254 s each on 16 vCPUs (AMD EPYC 9755, Intel Xeon 6975P-C).", "screened hybrid single point in our DFT code (72 atoms): 23 s on one H200.", "screened hybrid single point with a search for a lower electronic state in our DFT code, 2 runs (73 atoms): 30 to 66 s each on one H100.", "rev-vdW-DF2 single point in our DFT code (72 atoms): 17 s on 16 vCPUs (AMD EPYC).", "rev-vdW-DF2 relaxation with a search for a lower electronic state in our DFT code, 2 runs (73 atoms): 54 to 219 s each on 16 vCPUs (AMD EPYC 9755).", "r²SCAN+rVV10 spin–orbit single point in our DFT code (72 atoms): 10 s on one H200.", "r²SCAN+rVV10 spin–orbit single point with a search for a lower electronic state in our DFT code, 2 runs (73 atoms): 14 to 26 s each on one H100."]}